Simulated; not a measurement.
{"formula": "KB21H18", "space_group": "C2", "property": "point defect", "of": {"defect": "B vacancy", "site": ["B", "4c", 0.2402, 0.1916, 0.3678]}, "method": {"name": "HSE06 supercell at one k-point, with the atoms held where r²SCAN left them after a search in PBEsol, and corrected for its size", "program": "VASP 6.6.1, with our DFT code for the band gap and the permittivities, and pydefect 0.10.1 for the correction"}, "notes": ["The remaining notes are on the crystal's structure and ground state.", "The gap in r²SCAN is typically 20 to 30% too narrow, by our tests."], "caution": "Some of these results are doubtful; see the notes after them.", "values": {"host_band_gap_eV": 5.42, "stable_charges": [1, 0, -1], "transition_levels": [{"charges": "+1/0", "above_valence_band_eV": 1.06, "below_conduction_band_eV": 4.36}, {"charges": "0/-1", "above_valence_band_eV": 2.7, "below_conduction_band_eV": 2.72}]}, "structure": {"cell": {"a": 12.555, "b": 7.132, "c": 16.903, "beta": 95.56}, "sites": [["K", "2a", 0, -0.03, 0], ["K", "2b", 0, 0.2034, 0.5], ["B", "4c", 0.0197, 0.7564, 0.7096], ["B", "4c", 0.0359, 0.7834, 0.6093], ["B", "4c", 0.0477, 0.5541, 0.6532], ["B", "4c", 0.0717, 0.6978, 0.8393], ["B", "4c", 0.0984, 0.9474, 0.6796], ["B", "4c", 0.1187, 0.5752, 0.75], ["B", "4c", 0.1231, 0.465, 0.8456], ["B", "4c", 0.1332, 0.6286, 0.5805], ["B", "4c", 0.1513, 0.8218, 0.7663], ["B", "4c", 0.1606, 0.6372, 0.9205], ["B", "4c", 0.1632, 0.0997, 0.1755], ["B", "4c", 0.164, 0.8659, 0.5963], ["B", "4c", 0.1764, 0.8574, 0.8714], ["B", "4c", 0.1863, 0.494, 0.6608], ["B", "4c", 0.2087, 0.3362, 0.1821], ["B", "4c", 0.2104, 0.218, 0.0921], ["B", "4c", 0.2363, 0.4323, 0.791], ["B", "4c", 0.2382, 0.8984, 0.6876], ["B", "4c", 0.2402, 0.1916, 0.3678], ["B", "4c", 0.2425, 0.9818, 0.108], ["B", "4c", 0.2478, 0.1609, 0.2632], ["H", "4c", 0.0192, 0.4369, 0.3597], ["H", "4c", 0.018, 0.7298, 0.15], ["H", "4c", 0.0425, 0.8267, 0.4316], ["H", "4c", 0.0656, 0.7806, 0.2692], ["H", "4c", 0.067, 0.1039, 0.6845], ["H", "4c", 0.0658, 0.3371, 0.8565], ["H", "4c", 0.071, 0.0657, 0.1788], ["H", "4c", 0.1246, 0.629, 0.983], ["H", "4c", 0.1292, 0.5558, 0.5168], ["H", "4c", 0.1576, 0.005, 0.9], ["H", "4c", 0.1495, 0.2735, 0.0388], ["H", "4c", 0.1489, 0.4618, 0.1866], ["H", "4c", 0.1575, 0.1683, 0.3954], ["H", "4c", 0.1835, 0.9703, 0.5445], ["H", "4c", 0.2057, 0.8576, 0.0672], ["H", "4c", 0.1979, 0.5192, 0.3059], ["H", "4c", 0.2153, 0.3404, 0.6489], ["H", "4c", 0.2415, 0.7826, 0.2313]], "relaxed_in": "r²SCAN", "starting_structure": "a measured one from the Crystallography Open Database"}, "ground_state": {"method": "r²SCAN", "program": "our DFT code", "energy_above_hull_meV_per_atom": 0, "magnetic_order": "none"}, "notes_on_the_results": {"notes": ["Charges from +3 to −1 were calculated, in a supercell of 240 atoms whose images lie 12.4 Å apart. There, at one mean-value k-point, away from Γ, VASP relaxed ten defect structures with PBEsol, and then, with r²SCAN, the best at each charge that the defect held. A relaxation stops, often at its first step in the second functional, once it is predicted to gain under 4 meV more in the first or 8 meV in the second, and that gain is counted. One that runs out of steps may have up to 50 meV left. The size correction (after Kumagai and Oba) uses a static permittivity of 3.7 to 6.0 by axis. Of three sites it is on the one that is lowest at a charge of +1, by 0.09 and 1.29 eV in PBEsol. Its other charges were started only there, and on another site its levels may differ. Of the 21 sites that B has, only three were calculated.", "VASP then ran HSE06 on three of the defect's structures and on the perfect cell, with the atoms held. Those are the states that were stable in r²SCAN or might become so, and the hybrid hasn't tested any other charge. The valence-band top is the perfect cell's highest level, moved by r²SCAN's step from its k-point to the true top, and the gap of 5.4 eV is HSE06's by our DFT code.", "As the Fermi level rises through the gap, the defect's charge goes from +1 to 0, then −1. (+1/0) lies 1.06 eV above the valence-band top and 4.36 eV below the conduction-band bottom. (0/−1) lies 2.70 eV above the valence-band top and 2.72 eV below the conduction-band bottom.", "Counting from the valence-band top, the study from r²SCAN's energies, in the same gap, has (+1/0) at 1.01 eV; (0/−1) at 2.81 eV.", "At a charge of +1, one H atom nearby moves 1.8 Å, into the empty site, and then has 2 B at 1.33 Å. At a charge of 0, with one unpaired electron and 33% of the atoms' spin on one B, one B atom nearby moves 1.8 Å, into the empty site (so that the vacancy is then on that atom's site), and then has 2 H at 1.19 to 1.34 Å. At a charge of −1, one B atom nearby moves 1.8 Å, into the empty site (so that the vacancy is then on that atom's site), and then has 2 H at 1.19 to 1.32 Å.", "At a charge of 0 and −1 the vacancy has moved from the site that is named to a neighbouring one, which may be of another kind. Only the nearest neighbours are listed, so longer bonds may be left out.", "HSE06 often makes so wide a gap too narrow, by a few tenths of an eV or, in the widest, by over 2 eV, so levels may lie further from one edge or both than is given, and one just inside the true gap may be missed."], "on_the_method": {"known_error": "This sort of defect wasn't checked systematically, but donors' levels deeper than 0.1 eV were 0.3 eV from measured ones on average, and anion vacancies' 0.5 eV."}}, "run_times": {"this_property": ["Our DFT code, r²SCAN single point, 2 runs (80 atoms): 28 s (15 k-points) and 50 s (64 k-points) on 16 vCPUs (Intel Xeon).", "Our DFT code, HSE06 single point with band energies (80 atoms, 9 k-points, bands at 6 k-points): 7.2 min on 16 vCPUs (Intel Xeon).", "Our DFT code, r²SCAN single point with band energies (80 atoms, 30 k-points, bands at 4 k-points): 19 s on 16 vCPUs (Intel Xeon).", "Our DFT code, r²SCAN DFPT Γ-point phonons, permittivity and Born charges with their ground state (80 atoms, 15 k-points, further k-points of its own for the field's response): 6.6 min on 16 vCPUs (Intel Xeon).", "pydefect, finite-size charge corrections, 11 runs: 2 to 6 s each on 4 vCPUs (AMD EPYC), summing to 36 s.", "Its runs, timed or not, include those on the perfect crystal, and the semilocal search for the defect's structures."]}}